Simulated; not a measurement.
{"formula": "FeAlW2O8", "space_group": "P-1", "property": "orbital make-up of the electronic states", "method": {"name": "r²SCAN+U (U = 2.5 eV on Fe and 3 eV on W), with Löwdin's projections of the states", "program": "our DFT code", "known_error": "In our tests on eleven compounds of Cr to Ni, VASP's U, which acts on other orbitals than our DFT code's, gave the d states 1 to 9 points more of the valence edge, in one made the lowest empty state another band's, and moved the d states' centre up by up to 0.4 eV and the anion's p down by up to 0.6 in the five where those were compared, while another choice of orbitals often changes a share by 10 to 60% of itself."}, "notes": ["Our DFT code projects the states on free atoms' orbitals, made orthogonal by Löwdin's method, and our own script averages over energy, so counts and shares are approximate.", "A shell's centre is the mean energy of the middle 80% of its filled states, over all its element's atoms, and its marks are the means around their 10% and 90% points. Its count includes its share of the bonds, so a formally empty shell has one too.", "What a shell has below the lowest energy that is counted, as in the 2s bands of N, O and F, is left out, so its count can be short.", "Energies are from the valence-band top, and states are counted down to −12 eV. A shell may have gaps between its marks, so its centre is a mean and needn't be a level. Weight in a distant band can pull a mark far out, and the centre too.", "The U lowers the filled states of the shell that it acts on and raises the empty ones, so these figures depend on its size.", "The shares of the highest filled and the lowest empty state are means over any states that are degenerate with them. Those within 0.3 eV can differ, since a flatter band nearby can outweigh that state.", "The rest of the states lies in shells that aren't named, such as most elements' outer s, or in no orbital, as between the atoms. Most metals' empty p shells aren't projected on, so their neighbours' counts and shares take in part of that weight.", "These states are calculated without spin–orbit coupling, which would split W 5d.", "The remaining notes are on the crystal's structure and ground state.", "The gap in r²SCAN+U may be too narrow, but a U on Mo or W can also open a gap in a crystal that is really a metal.", "The magnetic orders were compared without spin–orbit coupling, which is strong on W, and can change which is lowest.", "r²SCAN+U can choose the wrong magnetic order, or give one to a crystal that really has none.", "With a U, an order of the d orbitals can distort a crystal far more than it really does."], "caution": "The crystal's structure or ground state is in some doubt; see the notes after the results.", "structure": {"cell": {"a": 5.024, "b": 5.481, "c": 9.075, "alpha": 89.91, "beta": 89.42, "gamma": 88.92}, "sites": [["Fe", "2i", 0.2389, 0.3471, 0.249], ["Al", "2i", 0.2458, 0.3412, 0.7486], ["W", "2i", 0.2553, 0.8311, 0.4993], ["W", "2i", 0.2577, 0.8322, 0.0006], ["O", "2i", 0.0719, 0.6328, 0.1409], ["O", "2i", 0.088, 0.1213, 0.1088], ["O", "2i", 0.0944, 0.1162, 0.6129], ["O", "2i", 0.0965, 0.6059, 0.636], ["O", "2i", 0.3978, 0.6137, 0.8667], ["O", "2i", 0.4163, 0.1227, 0.8806], ["O", "2i", 0.4225, 0.1235, 0.3857], ["O", "2i", 0.4272, 0.6376, 0.3613]], "relaxed_in": "r²SCAN+U (U = 2.5 eV on Fe and 3 eV on W)", "starting_structure": "a calculated one from the Materials Project"}, "values": {"filled_shells": {"Fe 3d": {"electrons_per_atom": 5.7, "centre_eV": -6.65, "lower_mark_eV": -8.3, "upper_mark_eV": -2.6}, "Al 3p": {"electrons_per_atom": 0.6, "centre_eV": -6.16, "lower_mark_eV": -7.9, "upper_mark_eV": -3.6}, "W 5d": {"electrons_per_atom": 3.2, "centre_eV": -5.08, "lower_mark_eV": -7.8, "upper_mark_eV": -0.3}, "O 2p": {"electrons_per_atom": 5.0, "centre_eV": -4.56, "lower_mark_eV": -7.4, "upper_mark_eV": -2.3}}, "shares_within_0.3_eV_of_the_valence_band_top_percent": {"W 5d": 53, "O 2p": 34, "Fe 3d": 9, "Al 3p": 1, "the rest": 3}, "shares_within_0.3_eV_of_the_conduction_band_bottom_percent": {"Fe 3d": 73, "W 5d": 16, "O 2p": 10, "the rest": 2}, "shares_of_the_highest_filled_state_percent": {"W 5d": 52, "O 2p": 37, "Fe 3d": 7, "Al 3p": 1, "the rest": 3}, "shares_of_the_lowest_empty_state_percent": {"Fe 3d": 81, "O 2p": 9, "W 5d": 9, "the rest": 1}}, "ground_state": {"method": "r²SCAN+U", "program": "our DFT code", "energy_above_hull_meV_per_atom": 74, "magnetic_order": "antiferromagnetic"}, "notes_on_the_results": {"notes": ["The remaining notes are on the crystal's structure and ground state.", "The crystal's relaxation began in space group P2/c with 24 atoms in the primitive cell, and didn't keep that symmetry.", "The electrons with a U may settle in several states, and this is the lowest that a search found in this cell.", "A U works against bonds between atoms of Mo or W, and favours moments in their place. In this crystal, atoms of Mo or W have moments, and their polyhedra share edges or faces. Not all such neighbours really bond. But if these do, their moments, their couplings and the gap may be false, and a form with shorter bonds may be more stable. An oxide may also seem much more stable than it is: of 36 with such moments, the U lowered the energy above the hull in 28, and by over 100 meV per atom in 11."]}, "run_times": {"this_property": ["Our DFT code, r²SCAN+U single point with density of states (48 atoms, 45 k-points, 396-point k-mesh for the density of states, spin-polarised): 5.2 min on 16 vCPUs (AMD EPYC)."]}}